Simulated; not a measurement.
{"formula": "CuInSe2", "space_group": "I-42d", "property": "Bader charges", "method": {"name": "r²SCAN, with Bader's analysis of the density", "program": "our DFT code", "known_error": "In our tests on over 100 crystals, our DFT code's and VASP's mean charges of an element differed by 0.01 e in the median, and by about 0.3 e at most, in perchlorates, where our DFT code's match a calculation with all the electrons."}, "notes": ["A Bader charge is not an oxidation state: in a salt it's usually smaller, and in an alloy it also counts how the atoms share the space.", "Our own script averages the atoms' charges, and gives any maximum of the density on a bond between two like atoms of a non-metal or metalloid to those atoms.", "Electrons between the atoms, as in an electride, count as an atom's unless the density has a maximum there.", "The remaining notes are on the crystal's structure and ground state.", "r²SCAN puts Cu's and Ag's filled d levels too high, so such a compound's gap is typically 0.6 to 1.1 eV too narrow, and can close."], "structure": {"cell": {"a": 5.803, "c": 11.672}, "sites": [["Cu", "4a", 0, 0, 0], ["In", "4b", 0, 0, 0.5], ["Se", "8d", 0.2203, 0.25, 0.125]], "relaxed_in": "r²SCAN", "starting_structure": "a measured one from the Crystallography Open Database"}, "values": {"mean_charges_e": {"Cu": 0.42, "In": 1.1, "Se": -0.76}, "mean_basin_volumes_Å3": {"Cu": 15.6, "In": 21.3, "Se": 30.7}}, "ground_state": {"method": "r²SCAN", "program": "our DFT code", "energy_above_hull_meV_per_atom": 0, "magnetic_order": "none"}, "run_times": {"this_property": ["Our DFT code, r²SCAN single point with Bader charges (8 atoms, 432 k-points): 17 s on 4 vCPUs (AMD EPYC)."]}}